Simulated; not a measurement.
{"formula": "LuPt2Si", "space_group": "Pnma", "property": "dilute substitutional solute", "of": {"solute": "Mn"}, "method": {"name": "r²SCAN supercell, relaxed in a fixed cell and corrected for its strain", "program": "dft", "known_error": "In pure non-magnetic metals, plain r²SCAN missed 22 measured heats of solution by 0.13 eV on average and up to 0.5, 32 changes of volume by 0.6 Å³ and up to 3.8, with transition metals' the worst, and 18 bindings with a vacancy by 0.07 eV and up to 0.2, and all three heats at saturation were 0.3 to 0.7 eV too high; no compound was checked."}, "notes": ["One atom of Mn took the place of one of Lu or Si or Pt in a supercell of 64 atoms that repeats every 10.8 Å, and the atoms were relaxed in the fixed cell. Each of three unlike sites was calculated.", "The values leave out spin–orbit coupling."], "values": {"replaces": "Lu", "heat_of_solution_from_its_element_eV": -0.33, "chemical_potential_of_the_replaced_atom_for_that_heat_from_its_element_eV": -2.64, "heat_of_solution_at_saturation_eV": 0.35, "change_of_volume_Å3_per_solute_atom": -5.1, "solute_moment_μB": 4.3}, "structure": {"cell": {"a": 7.169, "b": 6.93, "c": 5.421}, "sites": [["Lu", "4c", 0.0257, 0.25, 0.1352], ["Pt", "8d", 0.1833, 0.0503, 0.5912], ["Si", "4c", 0.3809, 0.25, 0.866]], "relaxed_in": "r²SCAN", "starting_structure": "a calculated one from the Materials Project"}, "ground_state": {"method": "r²SCAN", "program": "dft", "energy_above_hull_meV_per_atom": 0, "magnetic_order": "none"}, "notes_on_the_results": {"notes": ["Its heat of solution on Lu is −0.33 eV, counted from antiferromagnetic δ-Mn (space group Im-3m, lower in r²SCAN than its usual form), so dissolving it gives off heat. That is for the growth of the host that favours the solute most, with a chemical potential, counted from the element at 0 K, of −2.64 eV for Lu, in equilibrium with solid Pt₂Si from the Materials Project. The heat would be 0.16 eV on Si and 0.57 eV on Pt, in the growth that favours each. So those differences needn't be site preferences. The Mn prefers the site of Lu to that of Pt by 0.91 eV where the host is grown poorest in Lu, the site of Si to that of Lu by 0.01 eV where it is poorest in Si, and the site of Lu to that of Pt by 0.89 eV where it is poorest in Pt. At saturation the heat on Lu is 0.35 eV, with chemical potentials, counted from the elements at 0 K, of −0.68 eV for Mn and −2.64 eV for Lu, in equilibrium with solid MnPt from the Materials Project, solid Pt₂Si from the Materials Project and solid Lu₅Pt₉Si₇ (structure by analogy). That heat depends on how stable solid Lu₅Pt₉Si₇ really is, for which only a predicted structure was used. The higher the heat at saturation, the less dissolves.", "With the Mn on Lu, relaxing moves the nearest atoms: 3 Si by 0.09 Å inwards on average; 10 Pt by between 0.05 Å inwards and 0.05 Å outwards. The Mn ends 0.12 Å off the site, and as nearest neighbours has 3 Si at 2.76 to 2.92 Å and 10 Pt at 2.89 to 3.58 Å. By the cell's stress and the host's bulk modulus, each atom of Mn would shrink the crystal by 5.1 Å³, or 30% of a mean atom's volume. The Mn has a moment of 4.26 μB. A real solute's may fluctuate or be screened, which this calculation can't show, and its size and heat depend on it. The cell has a net moment of 4.33 μB, along the solute's.", "On Si the Mn would change the volume by +4.1 Å³, has a moment of 3.76 μB, and has 6 Pt at 2.56 to 2.62 Å and 3 Lu at 2.86 to 2.96 Å. On Pt it would change the volume by +1.4 Å³, has a moment of 3.65 μB, and has 3 Si at 2.51 to 2.60 Å and 4 Pt at 2.66 to 2.83 Å.", "No site between the atoms was calculated. Each cell was relaxed again after the Mn had been pushed 0.3 Å off its place, so that no symmetry could hold it. That gained no more than 0.02 eV. A lower form may still have been missed. Zero-point motion and the entropy of vibrations are left out."]}, "run_times": {"this_property": ["Choice of a supercell: 2 s on 16 vCPUs (AMD EPYC).", "r²SCAN single point, 8 runs: from 30 s (16 atoms, 576 k-points) to 14 min (64 atoms, 144 k-points, spin-polarised) on 16 vCPUs (Intel Xeon), summing to 42 min.", "r²SCAN single point (64 atoms, 144 k-points, spin-polarised): 11 min on 32 vCPUs (Intel Xeon).", "r²SCAN relaxation in a fixed cell, 12 runs (64 atoms, 3×3×3 k-mesh): from 2.3 min (4 steps) to 13 min (spin-polarised, 5 steps) on 16 vCPUs (Intel Xeon), summing to 71 min.", "Together these used 36 vCPU-hours.", "Its runs, timed or not, include those on the perfect crystal, but not any shared ones behind its elements' energies and its competing phases."]}}